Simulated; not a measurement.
{"formula": "Y2Fe6Co6P7", "space_group": "P-6", "property": "electric field gradients and quadrupole couplings", "method": {"name": "r²SCAN", "program": "dft", "known_error": "In our tests on 74 crystals, none a known magnet or with a U, 83 quadrupole couplings lay typically 10% from the measured ones, but small ones can be far off, and in four salts with nearly degenerate d orbitals Fe's Mössbauer splittings were mostly 1.6 to 3 times too large."}, "notes": ["The gradients are for atoms at rest. Vzz is the tensor's principal value of largest size. A coupling is the size of eQVzz/h, for the isotope's tabulated quadrupole moment Q (Stone, IAEA, INDC(NDS)-0833, 2021). A site's number counts its element's sites in the structure's order.", "The gradients are those of the magnetic state, whose order, uneven filling of the orbitals or slight distortion can give a site a gradient or an asymmetry that the structure's symmetry forbids. Where it makes a site's atoms differ, the largest is given. An NQR line leaves out the hyperfine field of that order, which would split it.", "The remaining notes are on the crystal's structure and ground state.", "r²SCAN puts the magnetic metals Cr, Fe and Co too low in energy beside many of their compounds, so one that has been made can seem unstable, most of all where that element is among its competing phases.", "r²SCAN can give a metal moments that are too large, or that the real one lacks, and can choose the wrong order."], "caution": "Some of these results are doubtful; see the notes after them.", "values": {"sites": {"Y1": {"Vzz_1e21_V_per_m2": -0.54, "asymmetry": 0.0}, "Y2": {"Vzz_1e21_V_per_m2": 0.33, "asymmetry": 0.0}, "Fe1": {"Vzz_1e21_V_per_m2": 2.8, "asymmetry": 0.85}, "Fe2": {"Vzz_1e21_V_per_m2": 6.71, "asymmetry": 0.96}, "Co1": {"Vzz_1e21_V_per_m2": -1.5, "asymmetry": 0.53, "Vzz_axis": "at right angles to c", "isotope": "59Co", "quadrupole_coupling_size_MHz": 15.2, "highest_NQR_line_MHz": 3.17}, "Co2": {"Vzz_1e21_V_per_m2": -2.75, "asymmetry": 0.09, "Vzz_axis": "at right angles to c (towards a neighbouring P)", "isotope": "59Co", "quadrupole_coupling_size_MHz": 27.9, "highest_NQR_line_MHz": 5.97}, "P1": {"Vzz_1e21_V_per_m2": 4.36, "asymmetry": 0.0}, "P2": {"Vzz_1e21_V_per_m2": -0.98, "asymmetry": 0.71}, "P3": {"Vzz_1e21_V_per_m2": -1.94, "asymmetry": 0.34}}}, "structure": {"cell": {"a": 8.976, "c": 3.61}, "sites": [["Y", "1a", 0, 0, 0], ["Y", "1d", "1/3", "2/3", 0.5], ["Fe", "3j", 0.1002, 0.3823, 0], ["Fe", "3j", 0.4496, 0.2412, 0], ["Co", "3k", 0.0377, 0.7643, 0.5], ["Co", "3k", 0.5102, 0.0599, 0.5], ["P", "1f", "2/3", "1/3", 0.5], ["P", "3j", 0.0692, 0.6223, 0], ["P", "3k", 0.2569, 0.0366, 0.5]], "relaxed_in": "r²SCAN", "starting_structure": "a guess, made by putting other elements into another crystal's structure, and relaxing or resizing it with learned potentials"}, "ground_state": {"method": "r²SCAN", "program": "dft", "energy_above_hull_meV_per_atom": 22, "magnetic_order": "ferrimagnetic"}, "notes_on_the_results": {"notes": ["By Löwdin's projections, Co1's d orbitals hold 8.02 electrons, and dxy + dx²−y² − (dxz + dyz)/2 − dz² is −0.01, with z along the axis of Vzz; Co2's d orbitals hold 8.04 electrons, and dxy + dx²−y² − (dxz + dyz)/2 − dz² is −0.04, with z along the axis of Vzz. These counts move charge from anions to cations, so they compare only between sites with like neighbours, and to about 0.03 electron. A positive imbalance makes Vzz more positive, but uneven p orbitals, which aren't counted, often outweigh it.", "At Y1, Y2, Fe1, Fe2, P1, P2 and P3, a coarser mesh of k-points may change the gradient by up to a quarter, or by 0.04 × 10²¹ V/m² where it is small.", "Where the asymmetry is near 1, Vzz's sign and axis say little."]}, "run_times": {"this_property": ["r²SCAN single point with electric field gradients, 2 runs (21 atoms, spin-polarised): 2.8 min (882 k-points) and 2.9 min (504 k-points) on 16 vCPUs (AMD EPYC).", "r²SCAN single point (21 atoms, 504 k-points, spin-polarised): 2.5 min on 16 vCPUs (AMD EPYC).", "Together these used 2.2 vCPU-hours."]}}